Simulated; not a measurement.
{"material": "amorphous B₀.₇Sc₀.₃O₀.₉₁N₀.₃₉ on 4H-SiC", "family": "amorphous insulators on GaN and silicon carbide", "design": {"channel": "4H-SiC", "host": "B", "guest": "Sc", "share": 0.3, "nitrogen": 0.3}, "what": "one periodic stack of amorphous B₀.₇Sc₀.₃O₀.₉₁N₀.₃₉ and 4H-SiC(0001), with two interfaces", "formula": "Sc16B38C120H24N24O57Si120", "method": "Quenched from the melt with the learned potential PET-MAD, and partly relaxed in r²SCAN with the channel's inner planes held. The barriers use this stack's line-up, HSE06 edges for the channel, and dielectric-dependent PBE0 edges for the vibrating glass. The channel is two mirrored halves, whose backs are capped with hydrogen and face each other across a gap.", "check_against_measurements": {"summary": "Barriers for holes were compared with 18 photoemission values from three groups, mostly of simple oxides on GaN. A change of insulator within one group's values was 0.63 eV off, against 1.03 eV for predicting no change, but among the metal oxides alone it was hardly better than predicting no change. Barriers for electrons failed the same check (1.6 eV off, no better than no change), and oxynitrides, the interface's own dipole and the other properties are unchecked.", "properties": {"barrier for holes": {"bar": "missed, with an error in a change of 0.63 eV, where 0.5 was allowed and predicting no change gives 1.03", "least_change_taken_as_resolved": "0.65 eV"}}, "failed": {"barrier for electrons": "an error in a change of 1.63 eV, against a bar of 0.50 and 1.60 for predicting no change"}}, "known_limit": "Against 12 measured cases on GaN and SiC, ten of this method's conduction edges were within about 0.8 eV, as often high as low. MgO's was about 3 eV too low, and that of an oxide of Al and Ti 1.5 eV too high. So a change in the barrier for electrons between insulators was no better than predicting none.", "caveats": ["By our own rule, a cell is partly crystallised if its cations' strongest Bragg peak is over half a perfect crystal's. Glassy ones have 0.15 to 0.4 of it, and some lie between.", "The hybrid's gaps of these glasses can miss those of real films by about 2 eV either way. Silica's is 9.9 eV against a measured 8.9 (Afanas'ev and Stesmans, 2000), and MgO's barriers on GaN are 2.3 eV for holes and 0.1 for electrons, against a measured 1.2 and 2.8 (Supardan and colleagues, 2019)."], "quench_ps": 13.8, "partly_crystallised": false, "strongest_bragg_peak_of_the_cations": 0.168, "barriers_ev": {"electrons": 1.37, "holes": 1.664}, "r2scan_gap_at_one_k_point_ev": 1.716, "largest_force_left_ev_angstrom": 0.297, "structure_from_learned_potential": {"lattice_angstrom": [[9.228, 5.328, 0.0], [-9.228, 5.328, 0.0], [0.0, 0.0, 47.696]], "sites_fractional": [["Si", 0.9989, 0.5044, 0.5759], ["Si", 0.1747, 0.8434, 0.5777], ["Si", 0.0006, 0.0161, 0.5753], ["Si", 0.172, 0.3358, 0.5726], ["Si", 0.3368, 0.6708, 0.5755], ["Si", 0.3309, 0.1624, 0.5728], ["Si", 0.5008, 0.4958, 0.5735], ["Si", 0.6697, 0.8331, 0.5729], ["Si", 0.503, 0.0037, 0.5738], ["Si", 0.6659, 0.3378, 0.5725], ["Si", 0.8337, 0.6742, 0.5737], ["Si", 0.8301, 0.166, 0.5724], ["C", 0.1675, 0.6712, 0.5633], ["C", 0.3353, 0.0003, 0.5604], ["C", 0.1683, 0.1687, 0.56], ["C", 0.3374, 0.5042, 0.5617], ["C", 0.5035, 0.8355, 0.5613], ["C", 0.497, 0.3303, 0.5602], ["C", 0.6656, 0.6652, 0.5605], ["C", 0.8324, 0.001, 0.5599], ["C", 0.6679, 0.1724, 0.5608], ["C", 0.8345, 0.5063, 0.5613], ["C", 0.0034, 0.8428, 0.5642], ["C", 0.0012, 0.3367, 0.5624], ["Si", 0.1668, 0.668, 0.5228], ["Si", 0.3332, 0.9993, 0.5215], ["Si", 0.1665, 0.1662, 0.5211], ["Si", 0.3343, 0.5011, 0.5218], ["Si", 0.5003, 0.8335, 0.5218], ["Si", 0.499, 0.3324, 0.5211], ["Si", 0.6663, 0.6662, 0.5212], ["Si", 0.8333, 0.9999, 0.5211], ["Si", 0.6664, 0.1674, 0.5213], ["Si", 0.834, 0.5016, 0.5216], ["Si", 0.0013, 0.8355, 0.5228], ["Si", 0.0002, 0.3344, 0.522], ["C", 0.1667, 0.5, 0.5087], ["C", 0.3333, 0.8333, 0.5087], ["C", 0.1667, 1.0, 0.5087], ["C", 0.3333, 0.3333, 0.5087], ["C", 0.5, 0.6667, 0.5087], ["C", 0.5, 0.1667, 0.5087], ["C", 0.6667, 0.5, 0.5087], ["C", 0.8333, 0.8333, 0.5087], ["C", 0.6667, 1.0, 0.5087], ["C", 0.8333, 0.3333, 0.5087], ["C", 0.0, 0.6667, 0.5087], ["C", 0.0, 0.1667, 0.5087], ["Si", 0.1667, 0.5, 0.469], ["Si", 0.3333, 0.8333, 0.469], ["Si", 0.1667, 1.0, 0.469], ["Si", 0.3333, 0.3333, 0.469], ["Si", 0.5, 0.6667, 0.469], ["Si", 0.5, 0.1667, 0.469], ["Si", 0.6667, 0.5, 0.469], ["Si", 0.8333, 0.8333, 0.469], ["Si", 0.6667, 1.0, 0.469], ["Si", 0.8333, 0.3333, 0.469], ["Si", 0.0, 0.6667, 0.469], ["Si", 0.0, 0.1667, 0.469], ["C", 0.1667, 0.6667, 0.4558], ["C", 0.3333, 0.0, 0.4558], ["C", 0.1667, 0.1667, 0.4558], ["C", 0.3333, 0.5, 0.4558], ["C", 0.5, 0.8333, 0.4558], ["C", 0.5, 0.3333, 0.4558], ["C", 0.6667, 0.6667, 0.4558], ["C", 0.8333, 0.0, 0.4558], ["C", 0.6667, 0.1667, 0.4558], ["C", 0.8333, 0.5, 0.4558], ["C", 0.0, 0.8333, 0.4558], ["C", 0.0, 0.3333, 0.4558], ["Si", 0.1667, 0.6667, 0.4162], ["Si", 0.3333, 0.0, 0.4162], ["Si", 0.1667, 0.1667, 0.4162], ["Si", 0.3333, 0.5, 0.4162], ["Si", 0.5, 0.8333, 0.4162], ["Si", 0.5, 0.3333, 0.4162], ["Si", 0.6667, 0.6667, 0.4162], ["Si", 0.8333, 0.0, 0.4162], ["Si", 0.6667, 0.1667, 0.4162], ["Si", 0.8333, 0.5, 0.4162], ["Si", 0.0, 0.8333, 0.4162], ["Si", 0.0, 0.3333, 0.4162], ["C", 1.0, 0.5, 0.4031], ["C", 0.1667, 0.8333, 0.4031], ["C", 0.0, 0.0, 0.4031], ["C", 0.1667, 0.3333, 0.4031], ["C", 0.3333, 0.6667, 0.4031], ["C", 0.3333, 0.1667, 0.4031], ["C", 0.5, 0.5, 0.4031], ["C", 0.6667, 0.8333, 0.4031], ["C", 0.5, 1.0, 0.4031], ["C", 0.6667, 0.3333, 0.4031], ["C", 0.8333, 0.6667, 0.4031], ["C", 0.8333, 0.1667, 0.4031], ["Si", 1.0, 0.5, 0.3634], ["Si", 0.1667, 0.8333, 0.3634], ["Si", 0.0, 0.0, 0.3634], ["Si", 0.1667, 0.3333, 0.3634], ["Si", 0.3333, 0.6667, 0.3634], ["Si", 0.3333, 0.1667, 0.3634], ["Si", 0.5, 0.5, 0.3634], ["Si", 0.6667, 0.8333, 0.3634], ["Si", 0.5, 1.0, 0.3634], ["Si", 0.6667, 0.3333, 0.3634], ["Si", 0.8333, 0.6667, 0.3634], ["Si", 0.8333, 0.1667, 0.3634], ["C", 0.1667, 0.6667, 0.3502], ["C", 0.3333, 0.0, 0.3502], ["C", 0.1667, 0.1667, 0.3502], ["C", 0.3333, 0.5, 0.3502], ["C", 0.5, 0.8333, 0.3502], ["C", 0.5, 0.3333, 0.3502], ["C", 0.6667, 0.6667, 0.3502], ["C", 0.8333, 0.0, 0.3502], ["C", 0.6667, 0.1667, 0.3502], ["C", 0.8333, 0.5, 0.3502], ["C", 0.0, 0.8333, 0.3502], ["C", 0.0, 0.3333, 0.3502], ["H", 0.1667, 0.6667, 0.3277], ["H", 0.3333, 0.0, 0.3277], ["H", 0.1667, 0.1667, 0.3277], ["H", 0.3333, 0.5, 0.3277], ["H", 0.5, 0.8333, 0.3277], ["H", 0.5, 0.3333, 0.3277], ["H", 0.6667, 0.6667, 0.3277], ["H", 0.8333, 0.0, 0.3277], ["H", 0.6667, 0.1667, 0.3277], ["H", 0.8333, 0.5, 0.3277], ["H", 0.0, 0.8333, 0.3277], ["H", 0.0, 0.3333, 0.3277], ["Si", 0.0031, 0.5046, 0.0001], ["Si", 0.1629, 0.8297, 0.9982], ["Si", 0.997, 0.0038, 0.9986], ["Si", 0.1663, 0.3375, 0.0005], ["Si", 0.3359, 0.6677, 0.0013], ["Si", 0.3305, 0.1618, 0.9991], ["Si", 0.4924, 0.494, 0.9986], ["Si", 0.6595, 0.8316, 0.0004], ["Si", 0.4945, 0.9967, 0.0004], ["Si", 0.6657, 0.3302, 0.0004], ["Si", 0.8294, 0.6692, 0.9994], ["Si", 0.8267, 0.1717, 0.9991], ["C", 0.1683, 0.6684, 0.0133], ["C", 0.3275, 0.9966, 0.0128], ["C", 0.1651, 0.1674, 0.0122], ["C", 0.3327, 0.4992, 0.0146], ["C", 0.4983, 0.8343, 0.0142], ["C", 0.4978, 0.3313, 0.0119], ["C", 0.6606, 0.6634, 0.0123], ["C", 0.8294, 0.0015, 0.0116], ["C", 0.6613, 0.1644, 0.0141], ["C", 0.8325, 0.5018, 0.0122], ["C", 0.9975, 0.8357, 0.012], ["C", 0.9977, 0.3346, 0.0129], ["Si", 0.1672, 0.6672, 0.0527], ["Si", 0.3319, 0.9991, 0.0525], ["Si", 0.1664, 0.1665, 0.0523], ["Si", 0.3335, 0.4998, 0.0533], ["Si", 0.4998, 0.8336, 0.0532], ["Si", 0.4994, 0.333, 0.0523], ["Si", 0.6651, 0.6657, 0.0524], ["Si", 0.8327, 0.0003, 0.0521], ["Si", 0.6658, 0.1661, 0.0531], ["Si", 0.8333, 0.5005, 0.0524], ["Si", 0.9998, 0.8341, 0.0522], ["Si", 0.9997, 0.3338, 0.0526], ["C", 0.1667, 0.5, 0.0659], ["C", 0.3333, 0.8333, 0.0659], ["C", 0.1667, 1.0, 0.0659], ["C", 0.3333, 0.3333, 0.0659], ["C", 0.5, 0.6667, 0.0659], ["C", 0.5, 0.1667, 0.0659], ["C", 0.6667, 0.5, 0.0659], ["C", 0.8333, 0.8333, 0.0659], ["C", 0.6667, 1.0, 0.0659], ["C", 0.8333, 0.3333, 0.0659], ["C", 0.0, 0.6667, 0.0659], ["C", 0.0, 0.1667, 0.0659], ["Si", 0.1667, 0.5, 0.1056], ["Si", 0.3333, 0.8333, 0.1056], ["Si", 0.1667, 1.0, 0.1056], ["Si", 0.3333, 0.3333, 0.1056], ["Si", 0.5, 0.6667, 0.1056], ["Si", 0.5, 0.1667, 0.1056], ["Si", 0.6667, 0.5, 0.1056], ["Si", 0.8333, 0.8333, 0.1056], ["Si", 0.6667, 1.0, 0.1056], ["Si", 0.8333, 0.3333, 0.1056], ["Si", 0.0, 0.6667, 0.1056], ["Si", 0.0, 0.1667, 0.1056], ["C", 0.1667, 0.6667, 0.1188], ["C", 0.3333, 0.0, 0.1188], ["C", 0.1667, 0.1667, 0.1188], ["C", 0.3333, 0.5, 0.1188], ["C", 0.5, 0.8333, 0.1188], ["C", 0.5, 0.3333, 0.1188], ["C", 0.6667, 0.6667, 0.1188], ["C", 0.8333, 0.0, 0.1188], ["C", 0.6667, 0.1667, 0.1188], ["C", 0.8333, 0.5, 0.1188], ["C", 0.0, 0.8333, 0.1188], ["C", 0.0, 0.3333, 0.1188], ["Si", 0.1667, 0.6667, 0.1584], ["Si", 0.3333, 0.0, 0.1584], ["Si", 0.1667, 0.1667, 0.1584], ["Si", 0.3333, 0.5, 0.1584], ["Si", 0.5, 0.8333, 0.1584], ["Si", 0.5, 0.3333, 0.1584], ["Si", 0.6667, 0.6667, 0.1584], ["Si", 0.8333, 0.0, 0.1584], ["Si", 0.6667, 0.1667, 0.1584], ["Si", 0.8333, 0.5, 0.1584], ["Si", 0.0, 0.8333, 0.1584], ["Si", 0.0, 0.3333, 0.1584], ["C", 1.0, 0.5, 0.1715], ["C", 0.1667, 0.8333, 0.1715], ["C", 0.0, 0.0, 0.1715], ["C", 0.1667, 0.3333, 0.1715], ["C", 0.3333, 0.6667, 0.1715], ["C", 0.3333, 0.1667, 0.1715], ["C", 0.5, 0.5, 0.1715], ["C", 0.6667, 0.8333, 0.1715], ["C", 0.5, 1.0, 0.1715], ["C", 0.6667, 0.3333, 0.1715], ["C", 0.8333, 0.6667, 0.1715], ["C", 0.8333, 0.1667, 0.1715], ["Si", 1.0, 0.5, 0.2112], ["Si", 0.1667, 0.8333, 0.2112], ["Si", 0.0, 0.0, 0.2112], ["Si", 0.1667, 0.3333, 0.2112], ["Si", 0.3333, 0.6667, 0.2112], ["Si", 0.3333, 0.1667, 0.2112], ["Si", 0.5, 0.5, 0.2112], ["Si", 0.6667, 0.8333, 0.2112], ["Si", 0.5, 1.0, 0.2112], ["Si", 0.6667, 0.3333, 0.2112], ["Si", 0.8333, 0.6667, 0.2112], ["Si", 0.8333, 0.1667, 0.2112], ["C", 0.1667, 0.6667, 0.2244], ["C", 0.3333, 0.0, 0.2244], ["C", 0.1667, 0.1667, 0.2244], ["C", 0.3333, 0.5, 0.2244], ["C", 0.5, 0.8333, 0.2244], ["C", 0.5, 0.3333, 0.2244], ["C", 0.6667, 0.6667, 0.2244], ["C", 0.8333, 0.0, 0.2244], ["C", 0.6667, 0.1667, 0.2244], ["C", 0.8333, 0.5, 0.2244], ["C", 0.0, 0.8333, 0.2244], ["C", 0.0, 0.3333, 0.2244], ["H", 0.1667, 0.6667, 0.2468], ["H", 0.3333, 0.0, 0.2468], ["H", 0.1667, 0.1667, 0.2468], ["H", 0.3333, 0.5, 0.2468], ["H", 0.5, 0.8333, 0.2468], ["H", 0.5, 0.3333, 0.2468], ["H", 0.6667, 0.6667, 0.2468], ["H", 0.8333, 0.0, 0.2468], ["H", 0.6667, 0.1667, 0.2468], ["H", 0.8333, 0.5, 0.2468], ["H", 0.0, 0.8333, 0.2468], ["H", 0.0, 0.3333, 0.2468], ["O", 0.7114, 0.0532, 0.6941], ["O", 0.5608, 0.9205, 0.6592], ["O", 0.3702, 0.9427, 0.8444], ["N", 0.1907, 0.4754, 0.6789], ["Sc", 0.8143, 0.2115, 0.7926], ["N", 0.9423, 0.2687, 0.687], ["B", 0.1299, 0.2609, 0.7575], ["O", 0.1407, 0.0079, 0.9129], ["N", 0.9909, 0.4001, 0.8146], ["O", 0.2271, 0.5443, 0.7963], ["N", 0.1464, 0.1072, 0.8031], ["Sc", 0.5093, 0.8787, 0.8281], ["O", 0.6627, 0.3592, 0.6071], ["O", 0.3762, 0.2077, 0.9081], ["O", 0.8218, 0.6813, 0.9649], ["O", 0.0147, 0.2029, 0.7762], ["O", 0.3481, 0.8031, 0.7882], ["O", 0.9927, 0.646, 0.9258], ["Sc", 0.3787, 0.8457, 0.6316], ["B", 0.3487, 0.9757, 0.8713], ["O", 0.4847, 0.3763, 0.7031], ["B", 0.2243, 0.3832, 0.6617], ["O", 0.3623, 0.4267, 0.6556], ["O", 0.188, 0.3275, 0.6065], ["N", 0.8377, 0.0648, 0.6517], ["N", 0.6377, 0.2997, 0.8709], ["O", 0.6655, 0.3114, 0.9661], ["N", 0.5214, 0.7284, 0.922], ["O", 0.6365, 0.4482, 0.6485], ["Sc", 0.9955, 0.8544, 0.9375], ["B", 0.7326, 0.7426, 0.6237], ["O", 0.4525, 0.6606, 0.8752], ["B", 0.8864, 0.8498, 0.7228], ["N", 0.9967, 0.6713, 0.6689], ["B", 0.3271, 0.5023, 0.9624], ["B", 0.1321, 0.7025, 0.6735], ["O", 0.4622, 0.681, 0.8275], ["B", 0.1464, 0.4813, 0.8208], ["O", 0.3242, 0.0679, 0.7802], ["O", 0.2642, 0.0479, 0.8692], ["B", 0.0589, 0.4106, 0.6949], ["B", 0.2552, 0.0927, 0.8971], ["O", 0.9152, 0.4041, 0.9102], ["O", 0.7434, 0.2707, 0.7131], ["B", 0.6719, 0.393, 0.8913], ["O", 0.3459, 0.681, 0.6093], ["B", 0.3724, 0.6072, 0.8492], ["N", 0.1031, 0.2437, 0.652], ["B", 0.2673, 0.6617, 0.7805], ["N", 0.4596, 0.4822, 0.9604], ["B", 0.0607, 0.6599, 0.9524], ["N", 0.1873, 0.3653, 0.9645], ["B", 0.1439, 0.5021, 0.7398], ["O", 0.5017, 0.0698, 0.7239], ["Sc", 0.5452, 0.5515, 0.6731], ["O", 0.8141, 0.6807, 0.6098], ["B", 0.7023, 0.0083, 0.6654], ["Sc", 0.9742, 0.1787, 0.9404], ["O", 0.3319, 0.151, 0.9643], ["O", 0.873, 0.7469, 0.7028], ["Sc", 0.4214, 0.0559, 0.935], ["N", 0.7634, 0.8335, 0.7359], ["B", 0.9632, 0.1883, 0.6645], ["O", 0.7466, 0.2935, 0.827], ["B", 0.3046, 0.625, 0.6834], ["O", 0.5059, 0.0036, 0.6074], ["B", 0.2624, 0.0224, 0.6237], ["B", 0.3721, 0.2571, 0.7027], ["O", 0.1379, 0.2801, 0.9111], ["O", 0.2195, 0.6338, 0.752], ["O", 0.3976, 0.9595, 0.8958], ["B", 0.8072, 0.0335, 0.8393], ["Sc", 0.6659, 0.6222, 0.936], ["O", 0.4831, 0.9843, 0.9665], ["B", 0.6524, 0.8442, 0.7412], ["O", 0.616, 0.0233, 0.7981], ["O", 0.9964, 0.0177, 0.9634], ["N", 0.2193, 0.5045, 0.8477], ["N", 0.9959, 0.0679, 0.6106], ["B", 0.2244, 0.1157, 0.7779], ["O", 0.7034, 0.7184, 0.6506], ["B", 0.6351, 0.1848, 0.7323], ["Sc", 0.7531, 0.1896, 0.8903], ["B", 0.1965, 0.0356, 0.6747], ["O", 0.826, 0.0728, 0.91], ["O", 0.016, 0.5303, 0.9658], ["O", 0.288, 0.0607, 0.6529], ["Sc", 0.4858, 0.8926, 0.7012], ["O", 0.5064, 0.2508, 0.826], ["Sc", 0.7014, 0.8724, 0.8963], ["B", 0.8676, 0.0728, 0.6217], ["O", 0.057, 0.9242, 0.6739], ["B", 0.882, 0.5087, 0.9164], ["O", 0.9753, 0.5074, 0.6099], ["O", 0.6348, 0.8143, 0.9656], ["B", 0.1052, 0.2088, 0.6226], ["N", 0.2723, 0.7448, 0.678], ["O", 0.2595, 0.5953, 0.9078], ["O", 0.6413, 0.1757, 0.9266], ["B", 0.4005, 0.6578, 0.9025], ["O", 0.4431, 0.6698, 0.6909], ["N", 0.1396, 0.8056, 0.9622], ["B", 0.1543, 0.0866, 0.7269], ["O", 0.8087, 0.1385, 0.6064], ["N", 0.2048, 0.8782, 0.6136], ["O", 0.6957, 0.8262, 0.6073], ["B", 0.9738, 0.7837, 0.6824], ["B", 0.8957, 0.3483, 0.8371], ["O", 0.5179, 0.4778, 0.6078], ["O", 0.8135, 0.7909, 0.9129], ["B", 0.7116, 0.2243, 0.9525], ["B", 0.5017, 0.7411, 0.9514], ["O", 0.0526, 0.486, 0.7178], ["Sc", 0.2975, 0.2836, 0.9387], ["O", 0.6697, 0.2033, 0.7596], ["N", 0.3608, 0.6529, 0.9655], ["N", 0.8163, 0.1913, 0.9636], ["Sc", 0.3108, 0.09, 0.8253], ["O", 0.167, 0.386, 0.7438], ["O", 0.9177, 0.3154, 0.8632], ["N", 0.2063, 0.1802, 0.7516], ["O", 0.3164, 0.1472, 0.6074], ["N", 0.8975, 0.0843, 0.8177], ["B", 0.6247, 0.2826, 0.8412], ["B", 0.8013, 0.2028, 0.6991], ["Sc", 0.4712, 0.9981, 0.7696], ["Sc", 0.8572, 0.5427, 0.6356], ["N", 0.6981, 0.9862, 0.8577], ["O", 0.5399, 0.8604, 0.7418], ["N", 0.7367, 0.4923, 0.9115], ["B", 0.5898, 0.4189, 0.6215], ["B", 0.0234, 0.1259, 0.8014], ["O", 0.0241, 0.9642, 0.7275], ["Sc", 0.111, 0.4233, 0.8883], ["N", 0.2444, 0.1264, 0.7007]]}, "structure_after_r2scan": {"lattice_angstrom": [[9.228, 5.328, 0.0], [-9.228, 5.328, 0.0], [0.0, 0.0, 47.696]], "sites_fractional": [["Si", 0.9996, 0.5025, 0.5759], ["Si", 0.1745, 0.8405, 0.5775], ["Si", 0.0011, 0.0139, 0.5751], ["Si", 0.1719, 0.3343, 0.5731], ["Si", 0.3368, 0.669, 0.5757], ["Si", 0.3304, 0.1607, 0.5731], ["Si", 0.5016, 0.4945, 0.5739], ["Si", 0.6703, 0.8318, 0.5733], ["Si", 0.5032, 0.0023, 0.5744], ["Si", 0.6666, 0.3358, 0.5726], ["Si", 0.8342, 0.6725, 0.5738], ["Si", 0.8306, 0.1641, 0.5729], ["C", 0.1678, 0.6689, 0.5632], ["C", 0.3358, 0.9993, 0.5605], ["C", 0.1689, 0.1682, 0.56], ["C", 0.3378, 0.5026, 0.5621], ["C", 0.5039, 0.8343, 0.5617], ["C", 0.4973, 0.3289, 0.5605], ["C", 0.6658, 0.664, 0.5608], ["C", 0.8323, 0.9994, 0.56], ["C", 0.6684, 0.1704, 0.561], ["C", 0.8349, 0.5047, 0.5615], ["C", 0.0035, 0.8408, 0.5641], ["C", 0.0013, 0.3348, 0.5626], ["Si", 0.1669, 0.6676, 0.5228], ["Si", 0.3335, 0.9993, 0.5216], ["Si", 0.1667, 0.1662, 0.5212], ["Si", 0.3345, 0.5009, 0.522], ["Si", 0.5005, 0.8334, 0.522], ["Si", 0.4989, 0.3319, 0.5212], ["Si", 0.6661, 0.6659, 0.5213], ["Si", 0.8332, 0.9996, 0.5212], ["Si", 0.6664, 0.167, 0.5215], ["Si", 0.834, 0.5013, 0.5217], ["Si", 0.0012, 0.8352, 0.5227], ["Si", 0.0002, 0.3339, 0.5221], ["C", 0.1667, 0.5, 0.5087], ["C", 0.3333, 0.8333, 0.5087], ["C", 0.1667, 1.0, 0.5087], ["C", 0.3333, 0.3333, 0.5087], ["C", 0.5, 0.6667, 0.5087], ["C", 0.5, 0.1667, 0.5087], ["C", 0.6667, 0.5, 0.5087], ["C", 0.8333, 0.8333, 0.5087], ["C", 0.6667, 1.0, 0.5087], ["C", 0.8333, 0.3333, 0.5087], ["C", 0.0, 0.6667, 0.5087], ["C", 0.0, 0.1667, 0.5087], ["Si", 0.1667, 0.5, 0.469], ["Si", 0.3333, 0.8333, 0.469], ["Si", 0.1667, 1.0, 0.469], ["Si", 0.3333, 0.3333, 0.469], ["Si", 0.5, 0.6667, 0.469], ["Si", 0.5, 0.1667, 0.469], ["Si", 0.6667, 0.5, 0.469], ["Si", 0.8333, 0.8333, 0.469], ["Si", 0.6667, 1.0, 0.469], ["Si", 0.8333, 0.3333, 0.469], ["Si", 0.0, 0.6667, 0.469], ["Si", 0.0, 0.1667, 0.469], ["C", 0.1667, 0.6667, 0.4558], ["C", 0.3333, 0.0, 0.4558], ["C", 0.1667, 0.1667, 0.4558], ["C", 0.3333, 0.5, 0.4558], ["C", 0.5, 0.8333, 0.4558], ["C", 0.5, 0.3333, 0.4558], ["C", 0.6667, 0.6667, 0.4558], ["C", 0.8333, 0.0, 0.4558], ["C", 0.6667, 0.1667, 0.4558], ["C", 0.8333, 0.5, 0.4558], ["C", 0.0, 0.8333, 0.4558], ["C", 0.0, 0.3333, 0.4558], ["Si", 0.1667, 0.6667, 0.4162], ["Si", 0.3333, 0.0, 0.4162], ["Si", 0.1667, 0.1667, 0.4162], ["Si", 0.3333, 0.5, 0.4162], ["Si", 0.5, 0.8333, 0.4162], ["Si", 0.5, 0.3333, 0.4162], ["Si", 0.6667, 0.6667, 0.4162], ["Si", 0.8333, 0.0, 0.4162], ["Si", 0.6667, 0.1667, 0.4162], ["Si", 0.8333, 0.5, 0.4162], ["Si", 0.0, 0.8333, 0.4162], ["Si", 0.0, 0.3333, 0.4162], ["C", 1.0, 0.5, 0.4031], ["C", 0.1667, 0.8333, 0.4031], ["C", 0.0, 0.0, 0.4031], ["C", 0.1667, 0.3333, 0.4031], ["C", 0.3333, 0.6667, 0.4031], ["C", 0.3333, 0.1667, 0.4031], ["C", 0.5, 0.5, 0.4031], ["C", 0.6667, 0.8333, 0.4031], ["C", 0.5, 1.0, 0.4031], ["C", 0.6667, 0.3333, 0.4031], ["C", 0.8333, 0.6667, 0.4031], ["C", 0.8333, 0.1667, 0.4031], ["Si", 1.0, 0.5, 0.3634], ["Si", 0.1667, 0.8333, 0.3634], ["Si", 0.0, 0.0, 0.3634], ["Si", 0.1667, 0.3333, 0.3634], ["Si", 0.3333, 0.6667, 0.3634], ["Si", 0.3333, 0.1667, 0.3634], ["Si", 0.5, 0.5, 0.3634], ["Si", 0.6667, 0.8333, 0.3634], ["Si", 0.5, 1.0, 0.3634], ["Si", 0.6667, 0.3333, 0.3634], ["Si", 0.8333, 0.6667, 0.3634], ["Si", 0.8333, 0.1667, 0.3634], ["C", 0.1667, 0.6667, 0.3502], ["C", 0.3333, 0.0, 0.3502], ["C", 0.1667, 0.1667, 0.3502], ["C", 0.3333, 0.5, 0.3502], ["C", 0.5, 0.8333, 0.3502], ["C", 0.5, 0.3333, 0.3502], ["C", 0.6667, 0.6667, 0.3502], ["C", 0.8333, 0.0, 0.3502], ["C", 0.6667, 0.1667, 0.3502], ["C", 0.8333, 0.5, 0.3502], ["C", 0.0, 0.8333, 0.3502], ["C", 0.0, 0.3333, 0.3502], ["H", 0.1667, 0.6667, 0.3277], ["H", 0.3333, 0.0, 0.3277], ["H", 0.1667, 0.1667, 0.3277], ["H", 0.3333, 0.5, 0.3277], ["H", 0.5, 0.8333, 0.3277], ["H", 0.5, 0.3333, 0.3277], ["H", 0.6667, 0.6667, 0.3277], ["H", 0.8333, 0.0, 0.3277], ["H", 0.6667, 0.1667, 0.3277], ["H", 0.8333, 0.5, 0.3277], ["H", 0.0, 0.8333, 0.3277], ["H", 0.0, 0.3333, 0.3277], ["Si", 0.0031, 0.5029, 0.0005], ["Si", 0.163, 0.8278, 0.9986], ["Si", 0.9979, 0.002, 0.999], ["Si", 0.1667, 0.3357, 0.0008], ["Si", 0.3358, 0.6661, 0.0014], ["Si", 0.3316, 0.1606, 0.9993], ["Si", 0.4936, 0.493, 0.9989], ["Si", 0.6603, 0.8305, 0.0006], ["Si", 0.4956, 0.9957, 0.0009], ["Si", 0.6668, 0.3294, 0.0011], ["Si", 0.8298, 0.6673, 0.9999], ["Si", 0.8279, 0.1707, 0.9997], ["C", 0.1685, 0.6668, 0.0137], ["C", 0.3283, 0.9954, 0.013], ["C", 0.1659, 0.1658, 0.0124], ["C", 0.333, 0.4981, 0.0148], ["C", 0.4988, 0.8329, 0.0144], ["C", 0.4987, 0.3302, 0.0122], ["C", 0.6616, 0.6628, 0.0126], ["C", 0.8301, 0.0002, 0.0117], ["C", 0.662, 0.1633, 0.0145], ["C", 0.8331, 0.5007, 0.0127], ["C", 0.9979, 0.8343, 0.0123], ["C", 0.9986, 0.3337, 0.0132], ["Si", 0.1674, 0.667, 0.0528], ["Si", 0.3319, 0.9988, 0.0525], ["Si", 0.1665, 0.1662, 0.0524], ["Si", 0.3335, 0.4996, 0.0533], ["Si", 0.4996, 0.8333, 0.0533], ["Si", 0.4995, 0.3329, 0.0524], ["Si", 0.6651, 0.6653, 0.0525], ["Si", 0.8327, 0.0001, 0.0521], ["Si", 0.6658, 0.1657, 0.0532], ["Si", 0.8334, 0.5002, 0.0525], ["Si", 0.9999, 0.8339, 0.0522], ["Si", 0.9999, 0.3336, 0.0527], ["C", 0.1667, 0.5, 0.0659], ["C", 0.3333, 0.8333, 0.0659], ["C", 0.1667, 1.0, 0.0659], ["C", 0.3333, 0.3333, 0.0659], ["C", 0.5, 0.6667, 0.0659], ["C", 0.5, 0.1667, 0.0659], ["C", 0.6667, 0.5, 0.0659], ["C", 0.8333, 0.8333, 0.0659], ["C", 0.6667, 1.0, 0.0659], ["C", 0.8333, 0.3333, 0.0659], ["C", 0.0, 0.6667, 0.0659], ["C", 0.0, 0.1667, 0.0659], ["Si", 0.1667, 0.5, 0.1056], ["Si", 0.3333, 0.8333, 0.1056], ["Si", 0.1667, 1.0, 0.1056], ["Si", 0.3333, 0.3333, 0.1056], ["Si", 0.5, 0.6667, 0.1056], ["Si", 0.5, 0.1667, 0.1056], ["Si", 0.6667, 0.5, 0.1056], ["Si", 0.8333, 0.8333, 0.1056], ["Si", 0.6667, 1.0, 0.1056], ["Si", 0.8333, 0.3333, 0.1056], ["Si", 0.0, 0.6667, 0.1056], ["Si", 0.0, 0.1667, 0.1056], ["C", 0.1667, 0.6667, 0.1188], ["C", 0.3333, 0.0, 0.1188], ["C", 0.1667, 0.1667, 0.1188], ["C", 0.3333, 0.5, 0.1188], ["C", 0.5, 0.8333, 0.1188], ["C", 0.5, 0.3333, 0.1188], ["C", 0.6667, 0.6667, 0.1188], ["C", 0.8333, 0.0, 0.1188], ["C", 0.6667, 0.1667, 0.1188], ["C", 0.8333, 0.5, 0.1188], ["C", 0.0, 0.8333, 0.1188], ["C", 0.0, 0.3333, 0.1188], ["Si", 0.1667, 0.6667, 0.1584], ["Si", 0.3333, 0.0, 0.1584], ["Si", 0.1667, 0.1667, 0.1584], ["Si", 0.3333, 0.5, 0.1584], ["Si", 0.5, 0.8333, 0.1584], ["Si", 0.5, 0.3333, 0.1584], ["Si", 0.6667, 0.6667, 0.1584], ["Si", 0.8333, 0.0, 0.1584], ["Si", 0.6667, 0.1667, 0.1584], ["Si", 0.8333, 0.5, 0.1584], ["Si", 0.0, 0.8333, 0.1584], ["Si", 0.0, 0.3333, 0.1584], ["C", 1.0, 0.5, 0.1715], ["C", 0.1667, 0.8333, 0.1715], ["C", 0.0, 0.0, 0.1715], ["C", 0.1667, 0.3333, 0.1715], ["C", 0.3333, 0.6667, 0.1715], ["C", 0.3333, 0.1667, 0.1715], ["C", 0.5, 0.5, 0.1715], ["C", 0.6667, 0.8333, 0.1715], ["C", 0.5, 1.0, 0.1715], ["C", 0.6667, 0.3333, 0.1715], ["C", 0.8333, 0.6667, 0.1715], ["C", 0.8333, 0.1667, 0.1715], ["Si", 1.0, 0.5, 0.2112], ["Si", 0.1667, 0.8333, 0.2112], ["Si", 0.0, 0.0, 0.2112], ["Si", 0.1667, 0.3333, 0.2112], ["Si", 0.3333, 0.6667, 0.2112], ["Si", 0.3333, 0.1667, 0.2112], ["Si", 0.5, 0.5, 0.2112], ["Si", 0.6667, 0.8333, 0.2112], ["Si", 0.5, 1.0, 0.2112], ["Si", 0.6667, 0.3333, 0.2112], ["Si", 0.8333, 0.6667, 0.2112], ["Si", 0.8333, 0.1667, 0.2112], ["C", 0.1667, 0.6667, 0.2244], ["C", 0.3333, 0.0, 0.2244], ["C", 0.1667, 0.1667, 0.2244], ["C", 0.3333, 0.5, 0.2244], ["C", 0.5, 0.8333, 0.2244], ["C", 0.5, 0.3333, 0.2244], ["C", 0.6667, 0.6667, 0.2244], ["C", 0.8333, 0.0, 0.2244], ["C", 0.6667, 0.1667, 0.2244], ["C", 0.8333, 0.5, 0.2244], ["C", 0.0, 0.8333, 0.2244], ["C", 0.0, 0.3333, 0.2244], ["H", 0.1667, 0.6667, 0.2468], ["H", 0.3333, 0.0, 0.2468], ["H", 0.1667, 0.1667, 0.2468], ["H", 0.3333, 0.5, 0.2468], ["H", 0.5, 0.8333, 0.2468], ["H", 0.5, 0.3333, 0.2468], ["H", 0.6667, 0.6667, 0.2468], ["H", 0.8333, 0.0, 0.2468], ["H", 0.6667, 0.1667, 0.2468], ["H", 0.8333, 0.5, 0.2468], ["H", 0.0, 0.8333, 0.2468], ["H", 0.0, 0.3333, 0.2468], ["O", 0.7182, 0.0331, 0.6949], ["O", 0.5637, 0.9126, 0.6596], ["O", 0.3895, 0.9276, 0.8459], ["N", 0.1938, 0.4624, 0.6795], ["Sc", 0.8297, 0.1916, 0.7937], ["N", 0.9501, 0.2496, 0.6886], ["B", 0.1464, 0.2387, 0.758], ["O", 0.1395, 0.9927, 0.9114], ["N", 0.9997, 0.3824, 0.8157], ["O", 0.2351, 0.5197, 0.7968], ["N", 0.1596, 0.086, 0.8044], ["Sc", 0.5222, 0.8545, 0.8291], ["O", 0.6646, 0.3552, 0.6074], ["O", 0.375, 0.1948, 0.9086], ["O", 0.8222, 0.6764, 0.9654], ["O", 0.0354, 0.1902, 0.7775], ["O", 0.365, 0.7793, 0.7893], ["O", 0.9955, 0.6423, 0.9261], ["Sc", 0.3801, 0.8428, 0.632], ["B", 0.3674, 0.9652, 0.8724], ["O", 0.4853, 0.3653, 0.7033], ["B", 0.2284, 0.3735, 0.6616], ["O", 0.3673, 0.4198, 0.6555], ["O", 0.1882, 0.3251, 0.607], ["N", 0.8411, 0.0554, 0.6517], ["N", 0.6477, 0.2994, 0.8699], ["O", 0.6694, 0.3123, 0.9668], ["N", 0.5223, 0.7218, 0.9226], ["O", 0.6393, 0.4422, 0.6487], ["Sc", 0.9979, 0.8502, 0.938], ["B", 0.7349, 0.7386, 0.6238], ["O", 0.456, 0.6487, 0.8759], ["B", 0.9075, 0.8402, 0.7245], ["N", 0.999, 0.6648, 0.67], ["B", 0.3271, 0.4987, 0.9625], ["B", 0.134, 0.6933, 0.6744], ["O", 0.4722, 0.6546, 0.8281], ["B", 0.1547, 0.4616, 0.8216], ["O", 0.331, 0.0368, 0.7814], ["O", 0.2782, 0.0319, 0.8697], ["B", 0.0658, 0.3921, 0.6964], ["B", 0.2581, 0.0782, 0.8967], ["O", 0.9188, 0.4004, 0.9106], ["O", 0.7495, 0.2504, 0.7139], ["B", 0.6798, 0.3954, 0.8898], ["O", 0.3453, 0.6786, 0.6097], ["B", 0.3798, 0.5883, 0.8499], ["N", 0.1089, 0.2321, 0.6524], ["B", 0.2858, 0.6389, 0.781], ["N", 0.4606, 0.4791, 0.9611], ["B", 0.0631, 0.6566, 0.9527], ["N", 0.189, 0.3608, 0.9649], ["B", 0.1653, 0.4795, 0.7406], ["O", 0.5079, 0.0497, 0.7251], ["Sc", 0.549, 0.5429, 0.6735], ["O", 0.8168, 0.6775, 0.61], ["B", 0.7064, 0.9959, 0.6656], ["Sc", 0.9777, 0.1766, 0.9413], ["O", 0.3332, 0.1497, 0.9646], ["O", 0.8676, 0.74, 0.7024], ["Sc", 0.4272, 0.0539, 0.9357], ["N", 0.8068, 0.8555, 0.7402], ["B", 0.969, 0.1739, 0.665], ["O", 0.7552, 0.2708, 0.8276], ["B", 0.3068, 0.6126, 0.6838], ["O", 0.5056, 0.0019, 0.608], ["B", 0.2602, 0.0147, 0.6233], ["B", 0.3745, 0.2443, 0.7026], ["O", 0.1421, 0.2745, 0.9118], ["O", 0.2468, 0.6124, 0.7521], ["O", 0.4197, 0.9565, 0.8971], ["B", 0.8211, 0.0129, 0.8396], ["Sc", 0.6682, 0.616, 0.9364], ["O", 0.4866, 0.9834, 0.9671], ["B", 0.6814, 0.8449, 0.7417], ["O", 0.6297, 0.0027, 0.7992], ["O", 0.9985, 0.0146, 0.9638], ["N", 0.2263, 0.4876, 0.8486], ["N", 0.9973, 0.0647, 0.6103], ["B", 0.2326, 0.0866, 0.7791], ["O", 0.706, 0.7127, 0.6508], ["B", 0.6427, 0.1639, 0.7334], ["Sc", 0.7578, 0.1897, 0.892], ["B", 0.1959, 0.0244, 0.6743], ["O", 0.8264, 0.0699, 0.9112], ["O", 0.0177, 0.5273, 0.9663], ["O", 0.288, 0.0484, 0.6527], ["Sc", 0.4927, 0.8777, 0.702], ["O", 0.516, 0.2316, 0.8253], ["Sc", 0.7049, 0.8683, 0.8977], ["B", 0.8682, 0.0664, 0.6216], ["O", 0.0543, 0.9169, 0.6738], ["B", 0.886, 0.5062, 0.9162], ["O", 0.9785, 0.5052, 0.61], ["O", 0.6362, 0.8121, 0.966], ["B", 0.1088, 0.2032, 0.6226], ["N", 0.2736, 0.7315, 0.6787], ["O", 0.2614, 0.5933, 0.9077], ["O", 0.6464, 0.1778, 0.9275], ["B", 0.4026, 0.6515, 0.9028], ["O", 0.4459, 0.6574, 0.6914], ["N", 0.1406, 0.8019, 0.9628], ["B", 0.1695, 0.0592, 0.7279], ["O", 0.8096, 0.1348, 0.6069], ["N", 0.203, 0.8709, 0.6135], ["O", 0.6985, 0.824, 0.6078], ["B", 0.9711, 0.7755, 0.6822], ["B", 0.9028, 0.3303, 0.838], ["O", 0.5222, 0.4771, 0.6082], ["O", 0.8143, 0.7864, 0.9144], ["B", 0.717, 0.2263, 0.9532], ["B", 0.503, 0.7373, 0.9519], ["O", 0.0632, 0.4613, 0.7206], ["Sc", 0.3046, 0.284, 0.9385], ["O", 0.6807, 0.1802, 0.7605], ["N", 0.3626, 0.6493, 0.9659], ["N", 0.82, 0.1917, 0.9643], ["Sc", 0.3232, 0.0687, 0.8261], ["O", 0.1887, 0.3636, 0.7438], ["O", 0.9246, 0.301, 0.8643], ["N", 0.2147, 0.1503, 0.7526], ["O", 0.3118, 0.1412, 0.6077], ["N", 0.9139, 0.0682, 0.8183], ["B", 0.6351, 0.2694, 0.8406], ["B", 0.8085, 0.183, 0.7002], ["Sc", 0.4847, 0.9766, 0.7711], ["Sc", 0.8598, 0.5379, 0.6355], ["N", 0.7102, 0.9629, 0.8573], ["O", 0.5608, 0.8459, 0.7413], ["N", 0.7411, 0.4889, 0.9111], ["B", 0.5926, 0.4157, 0.6215], ["B", 0.0391, 0.1083, 0.8021], ["O", 0.0563, 0.9216, 0.7288], ["Sc", 0.1156, 0.4161, 0.8888], ["N", 0.2487, 0.1115, 0.7006]]}, "definitions": "The barrier for holes is the channel's valence edge less the insulator's, and that for electrons is the insulator's conduction edge less the channel's. By our own rule, the glass's valence edge passes over one filled level for every 20 anions, which in oxides usually puts it 0.2 to 0.7 eV under the highest, and with nitrogen can put it further. Its conduction edge passes over up to as many empty levels that are spread over fewer than ten atoms.", "run_times": ["r²SCAN and HSE06 on the channel's crystal (8 atoms): 8 s on 16 vCPUs (Intel Xeon).", "melt, quench and vibrations of the glass with PET-MAD, 6 runs (129 atoms): 2,625 to 3,085 s each on 4 vCPUs (AMD EPYC).", "r²SCAN relaxation of the glass in the DFT code, 6 runs (129 atoms): 164 to 560 s each on 16 vCPUs (AMD EPYC, Intel Xeon).", "levels of the glass in the DFT code, once with HSE06 and twice with dielectric-dependent PBE0, 6 runs (129 atoms): 253 to 499 s each on 16 vCPUs (AMD EPYC).", "melt and quench of the insulator on the channel with PET-MAD, 10 runs (303 atoms): 609 to 1,856 s each on 16 vCPUs (AMD EPYC, Intel Xeon).", "r²SCAN relaxation of the stack in the DFT code, 10 runs (399 atoms): 213 to 675 s each on 16 vCPUs (Intel Xeon)."]}